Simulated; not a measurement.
{"material": "amorphous Ta₇₀Al₁₃Si₉Sc₈ oxide", "family": "amorphous high-κ oxides", "design": {"base": "Ta", "second": "Si", "second_percent": 9, "third": "Al", "third_percent": 13, "fourth": "Sc", "fourth_percent": 8, "nitrogen": 0}, "nominal_atomic_percent": {"Al": 4.01, "O": 69.18, "Sc": 2.47, "Si": 2.77, "Ta": 21.57}, "method": "One cell of this glass, which learned potentials quenched from the melt and DFT then relaxed. One cell's values scatter about the glass's. Springs kept the hot anions from pairing. So fast a quench leaves more disorder than a real glass has, and the composition may really crystallise or unmix. VASP then calculated the cells in r²SCAN+rVV10 at one k-point, without spin. A cell counts as relaxed if no force is over 0.15 eV/Å. A learned potential proposes how the ions follow a strain or a field, and directions in which it slides are pinned. That can leave one cell's modulus a fifth too high. The moduli are Voigt's averages, an upper bound. Neighbours are counted within 1.32 times the cation's usual distance to its three nearest anions, and their means are over the cations. The mean bond length averages each kind of bond's median. The formation energy is from the elements' crystals and molecules, whose runs had their own cutoff and k-meshes, with no correction. The electrons' responses are plain r²SCAN's. The spectrum is of independent electrons on a finer mesh, with the empty bands raised by HSE06's shift. Tauc's line is fitted where α is 30,000 to 200,000 per cm, and no gap is given where it ends well below the cells' lowest transitions. The index is at 633 nm, from ε∞ in a finite field, with that spectrum's dispersion.", "check_against_measurements": {"summary": "Against measurements on dense films and bulk glasses of oxides and oxynitrides, this method's mean error, and its root-mean-square error in a change, were: density 1% low and 5% (45 cases); Young's modulus 18% low and 21% (29 cases); index 1% high and 3% (34 cases); dielectric constant κ 3% low and 37% (76 cases); Tauc gap 13% low and 23% (31 cases, and 1 with no value). Over amorphous materials of all sorts, they were 1% high and 2% for 50 bond lengths, and 1% high and 13% for 53 coordination numbers. No formation energy or thermal conductivity was compared.", "properties": {"density": {"bar": "met", "least_change_taken_as_resolved": "12%"}, "Young's modulus": {"bar": "missed, with an error in a change of 21% (23% among films), against a bar of 11% and 64% for predicting no change", "least_change_taken_as_resolved": "26%"}, "refractive index": {"bar": "missed, with an error in a change of 4.1% among films, against a bar of 3.5% and 19% for predicting no change", "least_change_taken_as_resolved": "7%"}, "dielectric constant κ": {"bar": "missed, with an error in a change of 37% (45% among films), against a bar of 15% and 90% for predicting no change", "least_change_taken_as_resolved": "57%"}, "Tauc gap": {"bar": "missed, with an error in a change of 23%, against a bar of 9% and 39% for predicting no change", "least_change_taken_as_resolved": "26%"}, "mean bond length": {"bar": "missed, with an error in a change of 2.7% among films, against a bar of 2% and 22% for predicting no change", "least_change_taken_as_resolved": "4%"}, "mean coordination number": {"bar": "missed, with an error in a change of 13% (15% among films), against a bar of 10% and 69% for predicting no change", "least_change_taken_as_resolved": "17%"}}}, "atoms_in_the_cell": {"Al": 4, "O": 70, "Sc": 2, "Si": 3, "Ta": 22}, "density_g_per_cm3": 6.472, "youngs_modulus_gpa": 75.223, "mean_coordination": 5.29, "mean_bond_length_angstrom": 1.917, "formation_energy_ev_per_atom": -3.055, "static_dielectric_constant": 15.481, "refractive_index": 1.986, "tauc_gap_ev": 4.813, "bulk_modulus_gpa": 35.851, "shear_modulus_gpa": 32.697, "electronic_dielectric_constant": 3.801, "hse06_gap_between_levels_at_gamma_ev": 4.815, "failures": [], "structure_from_the_learned_potential": {"cubic_cell_side_angstrom": 11.196, "positions_angstrom": {"Al": [[0.421, 5.593, 11.025], [4.183, 9.9, 0.487], [3.182, 3.402, 7.854], [5.876, 0.033, 7.756]], "O": [[11.05, 10.16, 0.288], [10.086, 10.943, 7.313], [2.289, 8.744, 7.178], [4.652, 5.181, 9.721], [0.847, 6.288, 6.927], [7.461, 9.136, 8.953], [6.991, 7.727, 1.806], [4.334, 3.354, 4.77], [6.595, 10.456, 2.575], [9.15, 9.837, 2.416], [4.786, 2.353, 10.78], [7.004, 5.464, 5.078], [9.378, 6.732, 2.38], [4.434, 6.53, 1.017], [3.38, 3.363, 2.123], [6.438, 5.398, 2.403], [2.58, 1.388, 3.966], [2.651, 6.98, 8.732], [4.944, 7.379, 6.788], [6.319, 1.029, 9.093], [4.803, 2.909, 8.121], [1.71, 4.162, 4.928], [5.191, 0.594, 4.169], [8.388, 11.068, 0.359], [3.309, 4.951, 6.981], [8.87, 4.288, 3.124], [8.588, 3.991, 0.761], [0.09, 2.827, 3.191], [1.849, 5.75, 2.817], [1.003, 10.93, 5.496], [1.958, 0.003, 8.075], [0.099, 0.102, 2.909], [2.532, 2.187, 6.649], [2.161, 5.675, 11.072], [2.486, 7.314, 5.174], [8.338, 8.278, 6.275], [7.42, 2.394, 4.865], [11.087, 4.067, 10.305], [10.894, 5.895, 4.47], [11.032, 4.932, 1.476], [10.752, 1.792, 0.631], [9.569, 4.257, 6.025], [8.894, 8.438, 0.047], [4.944, 9.788, 8.592], [7.635, 6.079, 10.923], [7.33, 10.753, 6.922], [4.33, 5.917, 3.794], [0.243, 7.329, 0.827], [6.798, 3.649, 9.63], [1.176, 9.083, 9.523], [3.323, 10.998, 10.467], [0.63, 8.347, 3.551], [10.062, 8.692, 8.723], [5.59, 8.389, 4.131], [4.138, 0.124, 1.702], [0.036, 1.788, 8.784], [3.139, 9.839, 4.416], [11.168, 8.612, 6.354], [0.412, 3.957, 7.671], [5.6, 7.409, 9.69], [4.347, 8.857, 1.989], [5.936, 9.669, 11.094], [4.673, 0.54, 6.659], [2.232, 3.247, 9.291], [11.119, 1.995, 5.78], [3.466, 8.574, 10.651], [7.228, 5.984, 7.879], [8.963, 1.606, 2.437], [6.073, 2.271, 2.051], [11.183, 6.746, 9.632]], "Sc": [[6.789, 7.024, 6.222], [7.132, 1.177, 3.31]], "Si": [[6.001, 8.964, 9.607], [5.695, 2.469, 9.365], [0.64, 3.275, 9.148]], "Ta": [[3.23, 6.786, 6.858], [8.659, 9.583, 7.499], [2.868, 9.917, 9.07], [4.454, 1.988, 1.35], [10.654, 8.483, 10.709], [5.311, 7.052, 2.56], [10.084, 3.219, 1.65], [7.714, 9.515, 1.281], [0.59, 7.856, 8.034], [6.541, 5.529, 9.501], [3.875, 1.668, 5.4], [10.006, 0.154, 1.385], [8.164, 4.076, 4.82], [1.471, 8.976, 5.131], [3.596, 6.586, 10.453], [0.723, 1.323, 4.132], [3.075, 4.547, 3.624], [0.1, 6.623, 2.804], [8.059, 5.664, 1.556], [0.252, 4.738, 5.99], [4.773, 10.002, 3.52], [0.401, 0.79, 7.223]]}}, "structure_relaxed_by_dft": {"cubic_cell_side_angstrom": 11.136, "positions_angstrom": {"Al": [[0.408, 5.605, 11.019], [4.179, 9.819, 0.509], [3.142, 3.373, 7.841], [5.853, 11.098, 7.677]], "O": [[11.016, 10.103, 0.308], [10.034, 10.944, 7.268], [2.264, 8.707, 7.117], [4.668, 5.136, 9.609], [0.836, 6.226, 6.884], [7.45, 9.114, 8.864], [6.956, 7.645, 1.781], [4.313, 3.343, 4.788], [6.575, 10.391, 2.603], [9.118, 9.778, 2.461], [4.832, 2.338, 10.657], [6.915, 5.515, 4.96], [9.291, 6.77, 2.451], [4.399, 6.456, 1.023], [3.371, 3.333, 2.076], [6.391, 5.321, 2.333], [2.593, 1.42, 3.95], [2.629, 6.975, 8.678], [4.897, 7.363, 6.781], [6.344, 0.989, 8.97], [4.763, 2.819, 7.996], [1.686, 4.096, 4.91], [5.177, 0.622, 4.168], [8.354, 11.004, 0.382], [3.259, 4.908, 6.967], [8.831, 4.28, 3.087], [8.469, 3.89, 0.744], [0.114, 2.862, 3.089], [1.79, 5.682, 2.806], [0.978, 10.954, 5.483], [1.923, 11.12, 8.072], [0.118, 0.136, 2.947], [2.455, 2.144, 6.65], [2.15, 5.61, 10.988], [2.434, 7.299, 5.113], [8.35, 8.227, 6.166], [7.342, 2.416, 4.835], [11.006, 3.992, 10.424], [10.853, 5.832, 4.509], [10.859, 5.007, 1.488], [10.76, 1.722, 0.597], [9.433, 4.263, 6.029], [8.838, 8.38, 0.053], [4.937, 9.703, 8.557], [7.693, 6.009, 10.825], [7.281, 10.649, 6.778], [4.282, 5.871, 3.802], [0.262, 7.311, 0.837], [6.818, 3.626, 9.413], [1.165, 9.005, 9.482], [3.325, 10.936, 10.43], [0.596, 8.362, 3.538], [9.995, 8.624, 8.679], [5.593, 8.321, 4.156], [4.148, 0.096, 1.715], [0.009, 1.78, 8.797], [3.124, 9.827, 4.416], [11.079, 8.599, 6.328], [0.312, 4.006, 7.772], [5.62, 7.353, 9.672], [4.339, 8.779, 2.016], [5.931, 9.608, 11.056], [4.571, 0.411, 6.641], [2.203, 3.224, 9.289], [11.069, 2.147, 5.778], [3.462, 8.509, 10.606], [7.208, 6.028, 7.753], [8.948, 1.624, 2.396], [6.039, 2.245, 2.016], [11.097, 6.676, 9.587]], "Sc": [[6.718, 7.089, 6.083], [7.108, 1.181, 3.298]], "Si": [[6.018, 8.91, 9.563], [5.715, 2.432, 9.232], [0.602, 3.253, 9.196]], "Ta": [[3.186, 6.748, 6.795], [8.658, 9.536, 7.394], [2.867, 9.83, 9.038], [4.433, 1.962, 1.279], [10.607, 8.443, 10.651], [5.29, 6.981, 2.568], [10.05, 3.209, 1.517], [7.703, 9.443, 1.297], [0.568, 7.779, 7.983], [6.577, 5.519, 9.382], [3.868, 1.65, 5.413], [9.983, 0.149, 1.42], [8.071, 4.106, 4.769], [1.452, 8.984, 5.112], [3.605, 6.514, 10.392], [0.732, 1.419, 4.12], [3.038, 4.49, 3.591], [0.052, 6.617, 2.854], [8.041, 5.624, 1.549], [0.199, 4.608, 6.0], [4.778, 9.957, 3.525], [0.428, 0.85, 7.203]]}}, "run_times": ["melt and quench on the learned potential PET-MAD-S 1.6 (with VASP's single points, to correct its pressure), 6 runs (97 to 101 atoms): 10,707 to 11,776 s each on 4 vCPUs (AMD EPYC).", "r²SCAN+rVV10 relaxation in VASP, 6 runs (97 to 101 atoms): 541 to 1,659 s each on 16 vCPUs (AMD EPYC, Intel Xeon).", "r²SCAN response to a field in VASP, 4 runs (97 to 101 atoms): 1,558 to 2,792 s each on 16 vCPUs (AMD EPYC, Intel Xeon).", "r²SCAN+rVV10 force constants in VASP, 4 runs (97 to 101 atoms): 361 to 1,055 s each on 16 vCPUs (AMD EPYC, Intel Xeon).", "r²SCAN+rVV10 elastic constants in VASP, 5 runs (97 to 101 atoms): 578 to 1,410 s each on 16 vCPUs (AMD EPYC, Intel Xeon).", "HSE06 levels in VASP, 4 runs (97 to 101 atoms): 194 to 1,828 s each on 16 vCPUs (AMD EPYC, Intel Xeon).", "r²SCAN optical spectrum in VASP, 4 runs (97 to 101 atoms): 684 to 1,187 s each on 16 vCPUs (AMD EPYC, Intel Xeon).", "r²SCAN response to a field in VASP (again, by damped steps, as the Born charges had missed their sum rule) (101 atoms): 3,321 s on 16 vCPUs (Intel Xeon).", "r²SCAN+rVV10 elastic constants in VASP, with no result: 1,041 s on 16 vCPUs (Intel Xeon)."]}